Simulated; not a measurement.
{"formula": "Pt8Cu2Au", "space_group": "C2/m", "property": "electric field gradients and quadrupole couplings", "method": {"name": "r²SCAN", "program": "dft", "known_error": "These runs use's own PAW data, which differ from the ground state's."}, "notes": ["The gradients are for atoms at rest. Vzz is the tensor's principal value of largest size. A coupling is the size of eQVzz/h, for the isotope's tabulated quadrupole moment Q (Stone, IAEA, INDC(NDS)-0833, 2021). A site's number counts its element's sites in the structure's order.", "Spin–orbit coupling is left out, which can move the gradients at and beside Pt and Au. In our tests it moved some heavy elements' by next to nothing, and Bi's in Bi₂Se₃ by over half."], "caution": "Some of these results are doubtful; see the notes after them.", "structure": {"cell": {"a": 14.124, "b": 3.871, "c": 6.201, "beta": 105.3}, "sites": [["Pt", "4i", 0.0973, 0, 0.4566], ["Pt", "4i", 0.184, 0, 0.9112], ["Pt", "4i", 0.3572, 0, 0.8018], ["Pt", "4i", 0.4503, 0, 0.279], ["Cu", "4i", 0.272, 0, 0.3647], ["Au", "2a", 0, 0, 0]], "relaxed_in": "r²SCAN", "starting_structure": "a calculated one from the Alexandria database"}, "values": {"sites": {"Pt1": {"Vzz_1e21_V_per_m2": -2.44, "asymmetry": 0.68}, "Pt2": {"Vzz_1e21_V_per_m2": -2.32, "asymmetry": 0.88}, "Pt3": {"Vzz_1e21_V_per_m2": -4.32, "asymmetry": 0.13}, "Pt4": {"Vzz_1e21_V_per_m2": -2.39, "asymmetry": 0.21}, "Cu": {"Vzz_1e21_V_per_m2": 0.91, "asymmetry": 0.55, "isotope": "63Cu", "quadrupole_coupling_size_MHz": 4.82, "highest_NQR_line_MHz": 2.53}, "Au": {"Vzz_1e21_V_per_m2": -2.59, "asymmetry": 0.1, "Vzz_axis": "at 61° to its shortest bond (to Pt)", "isotope": "197Au", "quadrupole_coupling_size_MHz": 34.3, "highest_NQR_line_MHz": 17.2}}}, "ground_state": {"method": "r²SCAN", "program": "dft", "energy_above_hull_meV_per_atom": 55, "magnetic_order": "none"}, "notes_on_the_results": {"notes": ["By Löwdin's projections in the DFT code, Au's d orbitals hold 9.65 electrons, and dxy + dx²−y² − (dxz + dyz)/2 − dz² is 0.00, with z along the axis of Vzz. These counts move charge from anions to cations, so they compare only between sites with like neighbours, and to about 0.03 electron. A positive imbalance makes Vzz more positive, but uneven p orbitals, which aren't counted, often outweigh it.", "The gradient at Pt1, Pt2, Pt3 and Pt4 is what is left of large parts that cancel.", "The gradient at Au is less sure than the known error says. Those of linear gold(I) were 11 to 38% too small, and those of square-planar gold(III) up to 1.9 mm/s off, most of all where the measured one is near zero.", "At Pt1, Pt2, Pt3, Pt4 and Cu, a coarser mesh of k-points may change the gradient by up to a quarter, or by 0.04 × 10²¹ V/m² where it is small.", "We haven't compared a gradient at Pt1, Pt2, Pt3 and Pt4 with measurement, so the known error doesn't cover it.", "Where the asymmetry is near 1, Vzz's sign and axis say little."]}, "run_times": {"this_property": ["r²SCAN single point with electric field gradients (11 atoms, 1,250 k-points): 29 s on 16 vCPUs (Intel Xeon).", "r²SCAN single point with electric field gradients on a coarser k-mesh as a check (11 atoms, 600 k-points): 2.2 min on 4 vCPUs (Intel Xeon).", "r²SCAN single point (11 atoms, 600 k-points): 26 s on 16 vCPUs (AMD EPYC).", "Together these used 24 vCPU-minutes."]}}